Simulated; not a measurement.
{"formula": "PdTaF6", "space_group": "C2/m", "property": "band gap and magnetic moments under pressure", "method": {"name": "r²SCAN+rVV10, from cells of slightly less and more volume with the shape and atoms relaxed, at 0 K", "program": "dft", "known_error": "In our tests of r²SCAN on nine mostly stiff crystals without moments, the gap's dE/d ln V was on average 1.0 eV from the measured one and its dE/dP 7 meV per GPa, though a soft crystal's error per GPa can be many times that, and those tests say nothing of a magnet's slopes."}, "notes": ["Its molecules, chains or layers are only weakly bound to one another, so the modulus, and any slope per GPa, is rough.", "The slopes leave out spin–orbit coupling, which can change them.", "The remaining notes are on the crystal's structure and ground state.", "Without a U, the gap in r²SCAN+rVV10 of a compound with moments on an open d shell can be several times too narrow.", "r²SCAN+rVV10 can choose the wrong magnetic order, or give one to a crystal that really has none."], "caution": "Some of these results are doubtful; see the notes after them.", "structure": {"cell": {"a": 7.681, "b": 6.018, "c": 5.337, "beta": 109.67}, "sites": [["Pd", "2a", 0, 0, 0], ["Ta", "2d", 0, 0.5, 0.5], ["F", "4i", 0.2586, 0, 0.5187], ["F", "8j", 0.072, 0.2773, 0.7723]], "relaxed_in": "r²SCAN+rVV10", "starting_structure": "a calculated one from the Alexandria database"}, "values": {"gap_slope_with_pressure_meV_per_GPa": -28.5, "gap_slope_with_log_volume_eV": 0.62, "least_direct_gap_slope_with_log_volume_eV": 0.48, "log_moment_slope_with_log_volume": 0.08, "hydrostatic_bulk_modulus_GPa": 21.9}, "ground_state": {"method": "r²SCAN+rVV10", "program": "dft", "energy_above_hull_meV_per_atom": 96, "band_gap_eV": 1.39, "band_gap_with_spin_orbit_eV": 1.34, "magnetic_order": "antiferromagnetic"}, "notes_on_the_results": {"notes": ["With 2% less and more volume (steps of 0.02 in ln V), and the shape and atoms relaxed, in the same magnetic order, the pressure changes by +0.47 and −0.40 GPa, which is a bulk modulus of 21.9 GPa. Each 1% of volume changes a by 0.76%, b by −0.13% and c by 0.40%, and the angles too.", "The r²SCAN+rVV10 gap changes by −14 meV when squeezed and by +11 meV when stretched, so dE/d ln V is 0.62 eV and dE/dP is −28.5 meV per GPa.", "The least direct gap changes by −10 meV when squeezed and by +9 meV when stretched, so its dE/d ln V is 0.48 eV and its dE/dP is −21.7 meV per GPa.", "The integral of the spin density's size, which is 0.14 μB per atom, changes by −0.17% when squeezed and by +0.16% when stretched, so d ln m/d ln V is 0.08.", "A slope of under 1 eV in the volume is within the method's error, so even its sign is unsure.", "The remaining notes are on the crystal's structure and ground state.", "The crystal's relaxation began in space group P-1 with 8 atoms in the primitive cell, and ended within 0.03 Å of the higher symmetry of space group C2/m."]}, "run_times": {"this_property": ["r²SCAN+rVV10 relaxation in a fixed cell, 11 runs (16 atoms, 180 k-points, spin-polarised): from 27 s (2 steps) to 70 s (5 steps) on 16 vCPUs (AMD EPYC), summing to 8.3 min.", "r²SCAN+rVV10 single point with band energies, 3 runs (16 atoms, 180 k-points, spin-polarised): from 25 s (bands at 84 k-points) to 29 s (bands at 73 k-points) on 16 vCPUs (AMD EPYC), summing to 80 s.", "Together these used 2.6 vCPU-hours."]}}